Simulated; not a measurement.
{"molecule": "BH3(SMe2)", "what": "The cross section and rate for the ionisation of (dimethyl sulfide)trihydridoboron by electrons, with its polarisability, in the gas", "formula": "C2H9BS", "ligands": {"SMe2": "dimethyl sulfide"}, "about": "Each species is calculated as one molecule in vacuum, in its lowest form found. Molecules are chosen to fill series, and some have never been made.", "series": ["The ions of MH3(SMe2), in the gas", "The ions of B(SMe2)X3, in the gas", "The ions of BH3L (L neutral), in the gas"], "method": {"structure": "The lowest form found of the neutral, a singlet, from starts that the learned potential OrbMol-v2 proposed. It was relaxed in ωB97X-D3(BJ), in PySCF.", "cross_section": "The binary-encounter-Bethe (BEB) model of Kim and Rudd (Phys. Rev. A 50, 3954), a formula with no fitted constant, on the binding and kinetic energies of Hartree–Fock orbitals from PySCF 2.15.1. Those are in def2-TZVP. The level with the largest share (97%) of the orbital that ωB97X-D3(BJ)'s ion lacks is moved to ωB97M-V's vertical ionisation energy, as is any that lies above that, and the others keep Hartree–Fock's energies, which are often too deep. The rates depend strongly on those levels, so they're rougher than the peak. It's the total over all the ions that a collision gives, but leaves out excitation followed by autoionisation. Orbitals of like energies are listed together. Atoms beyond Ne have that basis uncontracted, and SBKJC core potentials, after Huo and Kim (Chem. Phys. Lett. 319, 576). Ionisation from those cores is left out.", "on_G₀W₀'s_levels": "The same sum, on ωB97X-D3(BJ)'s orbitals in that basis, with their binding energies from PySCF's G₀W₀ (density-fitted, by analytic continuation), and with no level moved. Each estimates a band of the photoelectron spectrum, without spin–orbit coupling, though beyond about 20 eV a real band often breaks up into satellites. Levels that DFT puts deeper than 40 eV only keep DFT's energies, and are marked so. A level's make-up is Löwdin's, in the free atoms' orbitals.", "dipole_and_polarisability": "ωB97M-V without its VV10 term, in PySCF, with all electrons in x2c-TZVPPall and diffuse functions. The polarisability is the electronic part alone, from the dipole in small static fields."}, "checks_against_measurements": ["On 13 measured peak cross sections of main-group molecules (etchants, CO2 and halides of Si, Ga, Ge and Sn), BEB on Hartree–Fock's levels is off by a mean of 1.54 Å² (20.6%), and it misses the limits that were set beforehand (20% in values, 50% in their differences, and 85% of those with the right sign). Its mean signed error is -9.8%, and its largest is 3.71 Å². Its differences between related molecules are 38% off, and 10 of the 11 that are clearly not zero have the right sign. On those 13, BEB on G₀W₀'s levels is off by 22.7%, and misses the limits too. On 7 more (alcohols, oxides of nitrogen and C2H2), which are too few to judge, the two are off by 12.5% and 20.6%, or 16.1% and 19.5% with a rough value for SiMe4.", "The rates, and the cross sections away from the peak, aren't checked.", "On 240 measured photoelectron bands up to 20 eV, of 50 small closed-shell molecules with no metal (matched in order), G₀W₀ is off by a mean of 0.24 eV (1.6%) and at most 1.0 eV, which passes the limit of 3% that was set beforehand. On 58 measured first bands of closed shells, many with heavy atoms, G₀W₀ is off by a mean of 0.15 eV (1.3%) and at most 0.5 eV, which passes the limit of 3% that was set beforehand. Radicals' aren't checked.", "On 16 measured polarisabilities (of hydrides, halides, three metallocenes and OsO4), ωB97M-V is off by a mean of 0.31 Å³ (3.6%), which passes the limit of 6% that was set beforehand, as do its trends. It had no case like this one, so this counts as unchecked."], "vertical_ionisation_energy_eV": {"ωB97M-V": 10.14, "PBE0-D3(BJ)": 9.91, "r²SCAN-D4": 9.78, "B2GP-PLYP-D3(BJ)": 10.12, "CCSD(T)": 10.26}, "Hartree–Fock_orbitals_[binding_eV,kinetic_eV,electrons]": [[10.8, 21.6, 2, "moved to the ionisation energy"], [11.6, 20.7, 4], [13.3, 23.4, 2], [14.6, 29.0, 2], [16.1, 27.2, 2], [16.6, 25.5, 4], [17.3, 23.6, 2], [18.8, 21.5, 2], [23.4, 25.9, 2], [26.7, 34.1, 2], [30.4, 21.1, 2], [204.9, 296.6, 2], [306.9, 435.9, 4]], "BEB_cross_section_Å²": {"12 eV": 0.393, "15 eV": 1.7, "20 eV": 4.42, "30 eV": 8.52, "50 eV": 11.7, "70 eV": 12.2, "100 eV": 11.7, "200 eV": 9.06, "500 eV": 5.19, "1000 eV": 3.12}, "its_peak": {"eV": 70, "Å²": 12.2}, "BEB_rate_coefficient_for_Maxwellian_electrons_m³_per_s": {"kT = 2 eV": {"value": 2.6e-16, "with_the_methods'_highest_and_lowest_ionisation_energies": [2.5e-16, 2.9e-16]}, "kT = 3 eV": {"value": 2.3e-15, "with_the_methods'_highest_and_lowest_ionisation_energies": [2.2e-15, 2.5e-15]}, "kT = 5 eV": {"value": 1.6e-14, "with_the_methods'_highest_and_lowest_ionisation_energies": [1.6e-14, 1.6e-14]}, "kT = 10 eV": {"value": 8.5e-14, "with_the_methods'_highest_and_lowest_ionisation_energies": [8.4e-14, 8.7e-14]}}, "on_G₀W₀'s_levels": {"G₀W₀_levels_[binding_eV,kinetic_eV,electrons,make-up]": [[10.4, 21.5, 2, "43% S 3p, 30% H 1s"], [11.0, 20.1, 2, "48% H 1s, 44% B 2p"], [11.0, 22.3, 2, "34% H 1s, 30% B 2p"], [12.7, 24.2, 2, "35% S 3p, 21% H 1s"], [13.9, 29.8, 2, "55% C 2p, 24% H 1s"], [15.2, 27.7, 2, "60% C 2p, 36% H 1s"], [15.4, 26.1, 2, "42% H 1s, 40% C 2p"], [15.7, 25.9, 2, "52% C 2p, 24% H 1s"], [16.2, 23.6, 2, "55% C 2p, 28% H 1s"], [17.2, 22.0, 2, "28% H 1s, 24% C 2p"], [21.0, 27.1, 2, "26% H 1s, 23% S 3s"], [23.7, 35.0, 2, "52% C 2s, 34% H 1s"], [26.2, 20.7, 2, "38% S 3s, 29% C 2s"], [184.5, 296.2, 2, "99% B 1s", "DFT's"], [280.8, 435.5, 4, "99% C 1s", "DFT's"]], "BEB_cross_section_Å²": {"12 eV": 0.498, "15 eV": 1.98, "20 eV": 5.15, "30 eV": 9.64, "50 eV": 12.9, "70 eV": 13.4, "100 eV": 12.8, "200 eV": 9.77, "500 eV": 5.57, "1000 eV": 3.34}, "its_peak": {"eV": 68, "Å²": 13.4}, "BEB_rate_coefficient_for_Maxwellian_electrons_m³_per_s": {"kT = 2 eV": 3e-16, "kT = 3 eV": 2.7e-15, "kT = 5 eV": 1.8e-14, "kT = 10 eV": 9.6e-14}, "agreement": "Its first level, at 10.40 eV, is 3% above ωB97M-V's vertical ionisation energy. Its peak is 10% above that on Hartree–Fock's levels, and its rate at kT = 3 eV is 17% above theirs."}, "in_ωB97M-V": {"dipole_moment_D": 4.65, "mean_polarisability_Å³": 10.0}, "atoms_in_ωB97X-D3(BJ)_Å": "B 0.000 0.000 0.000; H -0.671 -0.656 0.769; H 1.184 0.055 0.270; H -0.249 -0.207 -1.170; C -0.095 2.193 1.929; S -0.654 1.805 0.276; C 0.475 2.799 -0.690; H -0.673 1.560 2.616; H -0.281 3.252 2.154; H 0.972 1.949 2.021; H 1.509 2.521 -0.446; H 0.277 2.571 -1.745; H 0.296 3.867 -0.502", "run_times": ["ωB97X-D3(BJ) relaxations of a neutral species, with its vibrations, and its single points in four functionals and with spin–orbit coupling, and its ions at that structure, its Hartree–Fock orbitals and its dipole in small fields, in PySCF (13 atoms): 293 s on 4 vCPUs (Intel Xeon).", "ωB97X-D3(BJ) single points of a neutral and its cation, with the neutral's Hartree–Fock orbitals and G0W0 levels, in PySCF (13 atoms): 46 s on 4 vCPUs (AMD EPYC)."]}